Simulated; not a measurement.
{"formula": "GaPoI", "space_group": "Pnnm", "property": "electric field gradients and quadrupole couplings", "method": {"name": "r²SCAN+rVV10", "program": "dft", "known_error": "In our tests on 74 crystals, 83 quadrupole couplings of various elements lay typically 10% from the measured ones, and within 25% four times in five, though small ones can be far off."}, "notes": ["The gradients are for atoms at rest. Vzz is the tensor's principal value of largest size. A coupling is the size of eQVzz/h, for the isotope's tabulated quadrupole moment Q (Stone, IAEA, INDC(NDS)-0833, 2021).", "Spin–orbit coupling is left out, which can move the gradients at and beside Po and I. In our tests it moved some heavy elements' by next to nothing, and Bi's in Bi₂Se₃ by over half.", "We haven't compared a gradient at Po with measurement, so the known error doesn't cover it.", "The remaining notes are on the crystal's structure and ground state.", "Nearly all the compounds of Po from which the hull is built are copies of like elements' compounds, so a missing competing phase is likelier than usual.", "Without spin–orbit coupling, the gap in r²SCAN+rVV10 of a compound of Pb, Bi or Po can be far wider than the real one, as it is in PbTe and Bi₂Te₃.", "With spin–orbit coupling a gap in r²SCAN+rVV10 is usually too narrow, so it needn't be nearer the real one than the gap without."], "values": {"sites": {"Ga": {"Vzz_1e21_V_per_m2": -1.63, "asymmetry": 0.1, "isotope": "69Ga", "quadrupole_coupling_size_MHz": 6.73, "highest_NQR_line_MHz": 3.37}, "Po": {"Vzz_1e21_V_per_m2": -32.9, "asymmetry": 0.36}, "I": {"Vzz_1e21_V_per_m2": 55.2, "asymmetry": 0.08, "Vzz_axis": "towards a neighbouring Ga", "isotope": "127I", "quadrupole_coupling_size_MHz": 918, "highest_NQR_line_MHz": 275}}}, "structure": {"cell": {"a": 6.268, "b": 16.116, "c": 4.241}, "sites": [["Ga", "4g", 0.01, 0.1964, 0], ["Po", "4g", 0.2447, 0.339, 0], ["I", "4g", 0.2698, 0.0728, 0]], "relaxed_in": "r²SCAN+rVV10", "starting_structure": "a guess, made by putting other elements into another crystal's structure, with its cell estimated from like compounds, by learned potentials and a fit to DFT's volumes"}, "ground_state": {"method": "r²SCAN+rVV10", "program": "dft", "energy_above_hull_meV_per_atom": 0, "magnetic_order": "none"}, "notes_on_the_results": {"notes": ["Among the atoms of I, Vzz lies along 2 different directions.", "By Löwdin's projections, I's p orbital along the axis of Vzz holds 1.48 electrons, and the two across it 1.89 each on average. These counts move charge from anions to cations, so they compare only between sites with like neighbours, and to about 0.03 electron. In our tests such counts followed large changes of a gradient, but not always those of about 10%."]}, "run_times": {"this_property": ["r²SCAN+rVV10 single point with electric field gradients (12 atoms, 100 k-points): 72 s on 4 vCPUs (Intel Xeon).", "r²SCAN+rVV10 single point (12 atoms, 100 k-points): 88 s on 4 vCPUs (Intel Xeon).", "Together these used 11 vCPU-minutes."]}}